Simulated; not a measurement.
{"formula": "Ba4IrGa", "space_group": "C2/c", "property": "relaxed structure and formation energy", "method": {"name": "r²SCAN", "program": "our DFT code", "known_error": "On alloys and other crystals with few anions or none in our tests, it missed measured formation enthalpies by 0.05 eV per atom and volumes by 1.5% on average. Its competing phases and elements may have used any of our builds. Put on one zero, their energies agreed within 0.13 meV per atom in nine of ten, but about one magnetic run in fifty ended in another state."}, "notes": ["The values with spin–orbit coupling rest on a further run, with no atom moved and the spins started along c. All the others leave it out. In our tests on six compounds, our DFT code and VASP differed by 0.01 eV per atom on average in the coupling's effect on the formation energy.", "The hull is built from a list of measured and predicted phases of these elements, in the same method. Most of those were relaxed by a learned potential and then loosely by DFT, which in a few left the potential's cell as it was.", "In our tests the cohesive energies of 22 transition metals missed by 0.4 eV per atom on average, and a compound carries its elements' errors in proportion.", "The states at the Fermi level are averaged over about 0.1 eV.", "A label such as Ba1 counts that element's sites, in the structure's order.", "The formation energy is relative to bcc Ba, fcc Ir and α-Ga.", "Our list of phases has no other structure of this formula, so none was compared."], "caution": "Some of these results are doubtful; see the notes after them.", "structure": {"cell": {"a": 9.206, "b": 14.404, "c": 7.438, "beta": 104.81}, "sites": [["Ba", "8f", 0.1062, 0.1602, 0.0245], ["Ba", "8f", 0.209, 0.4291, 0.4397], ["Ir", "4e", 0, 1.0029, 0.25], ["Ga", "4e", 0, 0.6393, 0.25]], "relaxed_in": "r²SCAN", "before_relaxation": {"source": "a guess, made by putting other elements into a known structure and scaling its cell", "space_group": "C2/c", "cell": {"a": 9.91, "b": 14.822, "c": 6.838, "beta": 109.54}, "sites": [["Ba", "8f", 0.1101, 0.1626, 0.0518], ["Ba", "8f", 0.2134, 0.4258, 0.3689], ["Ir", "4e", 0, 0.9998, 0.25], ["Ga", "4e", 0, 0.6299, 0.25]]}}, "values": {"formation_energy_eV_per_atom": -0.245, "energy_above_hull_meV_per_atom": 91, "cohesive_energy_eV_per_atom": 3.26, "band_gap_eV": 0.0, "states_at_fermi_level_per_eV_per_atom": 0.38, "unenhanced_sommerfeld_coefficient_mJ_per_K2_per_mol_of_atoms": 0.89, "density_g_per_cm3": 5.65, "volume_Å3_per_atom": 39.74, "magnetic_order": "ferrimagnetic", "kind_of_order_is_decided_in_this_method": false, "net_moment_μB_per_formula_unit": 0.03, "formation_energy_with_spin_orbit_eV_per_atom": -0.225, "band_gap_with_spin_orbit_eV": 0.0, "states_at_fermi_level_with_spin_orbit_per_eV_per_atom": 0.43, "dimensions_of_bonding": 3, "is_polar": false, "nearest_neighbours_Å": {"Ba–Ir": 3.1, "Ba–Ga": 3.5}, "neighbours": {"Ba1": "2 Ir at 3.10 and 3.12 Å (73° apart), 2 Ga at 3.53 and 3.60 Å and 5 Ba at 3.72 to 4.12 Å", "Ba2": "2 Ir at 3.21 and 3.50 Å, 2 Ga at 3.50 and 3.67 Å and 6 Ba at 3.72 to 4.24 Å", "Ir": "8 Ba at 3.10 to 3.50 Å", "Ga": "8 Ba at 3.50 to 3.67 Å"}, "shortest_distances_of_other_pairs_Å": {"Ir–Ir": 3.72}, "lowest_mixture_of_other_formulas": [{"formula": "Ba6Ir", "space_group": "Pnma", "share_of_atoms": 0.454, "formation_energy_eV_per_atom": -0.181, "structure_is_from": "Alexandria"}, {"formula": "Ba2IrGa", "space_group": "R3m", "share_of_atoms": 0.407, "formation_energy_eV_per_atom": -0.464, "structure_is_from": "OQMD"}, {"formula": "Ba8Ga7", "space_group": "P2_13", "share_of_atoms": 0.139, "formation_energy_eV_per_atom": -0.468, "structure_is_from": "the Materials Project"}], "energy_above_that_mixture_meV_per_atom": 91}, "notes_on_the_results": {"notes": ["DFT reaches this structure both by itself and after a learned potential has taken the relaxation's first steps. No distortion of lower symmetry was looked for, except any that an order of spins or orbitals brings, so the crystal may be unstable against one.", "The crystal's relaxation moved far from the starting structure.", "The magnetic order is undecided, since the lowest states are too close to rank with confidence. DFT often gives a metal weak moments that the real one lacks, so this one's may not be real."]}, "run_times": {"relaxation_and_ground_state": ["The learned potential PET-MAD, first guess at the structure, which DFT may not use (12 atoms): 20 s on 4 vCPUs (AMD EPYC).", "Our DFT code, r²SCAN single point, 3 runs (12 atoms): from 21 s (80 k-points, light settings) to 33 s (3×3×3 k-mesh, spin-polarised) on 4 vCPUs (AMD EPYC), summing to 84 s.", "Our DFT code, r²SCAN single point, 17 runs (spin-polarised, light settings): from 16 s (12 atoms, 80 k-points) to 2.3 min (24 atoms, 40 k-points) on 16 vCPUs, summing to 18 min.", "Our DFT code, r²SCAN relaxation, 6 runs (12 atoms): from 27 s (36 k-points, spin-polarised, 4 steps) to 2.9 min (96 k-points, spin-polarised, 17 steps) on 16 vCPUs (AMD EPYC), summing to 7.6 min.", "Our DFT code, r²SCAN single point with band energies (12 atoms, 192 k-points, bands at 159 k-points, spin-polarised): 77 s on 16 vCPUs (AMD EPYC).", "Our DFT code, r²SCAN single point with density of states (12 atoms, 48 k-points, 384-point k-mesh for the density of states, spin-polarised): 36 s on 16 vCPUs (AMD EPYC).", "Our DFT code, r²SCAN+SOC single point with density of states (12 atoms, 48 k-points, 384-point k-mesh for the density of states): 3.0 min on 16 vCPUs (AMD EPYC).", "Together these used 8.3 vCPU-hours."]}}